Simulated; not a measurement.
{"formula": "Ca4Au3Bi", "space_group": "I4/mmm", "property": "relaxed structure and formation energy", "method": {"name": "r²SCAN", "program": "dft", "known_error": "On alloys and other crystals with few anions or none in our tests, it missed measured formation enthalpies by 0.05 eV per atom and volumes by 1.5% on average. Its competing phases and elements may have used any of our builds. Put on one zero, their energies agreed within 0.13 meV per atom in nine of ten, but about one magnetic run in fifty ended in another state."}, "notes": ["A learned potential took the relaxation's first steps, and DFT finished it. No distortion of lower symmetry was looked for, except any that an order of spins or orbitals brings, so the crystal may be unstable against one.", "The values with spin–orbit coupling rest on a further run, with no atom moved. All the others leave it out.", "The hull is built from a list of measured and predicted phases of these elements, in the same method. Most of those were relaxed by a learned potential and then loosely by DFT, which in a few left the potential's cell as it was.", "In our tests the cohesive energies of 22 transition metals missed by 0.4 eV per atom on average, and a compound carries its elements' errors in proportion.", "Without spin–orbit coupling, which lowers free atoms of Tl, Pb, Bi and Po, the cohesive energy is too high.", "The states at the Fermi level are averaged over about 0.1 eV.", "A label such as Au1 counts that element's sites, in the structure's order.", "The formation energy is relative to fcc Ca, fcc Au and rhombohedral Bi.", "Our list of phases has no other structure of this formula, so none was compared."], "values": {"formation_energy_eV_per_atom": -0.854, "energy_above_hull_meV_per_atom": 62, "cohesive_energy_eV_per_atom": 3.46, "band_gap_eV": 0.0, "states_at_fermi_level_per_eV_per_atom": 0.42, "unenhanced_sommerfeld_coefficient_mJ_per_K2_per_mol_of_atoms": 0.98, "density_g_per_cm3": 7.89, "volume_Å3_per_atom": 25.27, "magnetic_order": "none", "formation_energy_with_spin_orbit_eV_per_atom": -0.846, "band_gap_with_spin_orbit_eV": 0.0, "states_at_fermi_level_with_spin_orbit_per_eV_per_atom": 0.36, "dimensions_of_bonding": 3, "is_polar": false, "nearest_neighbours_Å": {"Ca–Au": 3.12, "Ca–Bi": 3.25}, "neighbours": {"Ca": "6 Au (2 at 3.12, 2 at 3.20 and 2 at 3.25 Å), 2 Bi at 3.25 Å and 6 Ca (1 at 3.48, 4 at 3.73 and 1 at 3.78 Å)", "Au1": "8 Ca at 3.25 Å, 2 Au at 3.56 Å and 4 Bi at 3.73 Å", "Au2": "8 Ca (4 at 3.12 and 4 at 3.20 Å), 1 Au at 3.56 Å and 1 Bi at 3.71 Å", "Bi": "8 Ca at 3.25 Å and 6 Au (2 at 3.71 and 4 at 3.73 Å)"}, "lowest_mixture_of_other_formulas": [{"formula": "CaAu", "space_group": "P2_1/m", "share_of_atoms": 0.389, "formation_energy_eV_per_atom": -0.853, "structure_is_by_analogy": true}, {"formula": "Ca5AuBi3", "space_group": "Cmc2_1", "share_of_atoms": 0.375, "formation_energy_eV_per_atom": -1.043, "structure_is_from": "our own calculations"}, {"formula": "Ca7Au10", "space_group": "Cmce", "share_of_atoms": 0.236, "formation_energy_eV_per_atom": -0.817, "structure_is_by_analogy": true}], "energy_above_that_mixture_meV_per_atom": 62}, "structure": {"cell": {"a": 5.273, "c": 14.537}, "sites": [["Ca", "8g", 0, 0.5, 0.1302], ["Au", "2a", 0, 0, 0], ["Au", "4e", 0, 0, 0.2451], ["Bi", "2b", 0, 0, 0.5]], "relaxed_in": "r²SCAN", "before_relaxation": {"source": "a calculated one from the Alexandria database", "space_group": "I4/mmm", "cell": {"a": 5.295, "c": 14.736}, "sites": [["Ca", "8g", 0, 0.5, 0.1297], ["Au", "2a", 0, 0, 0], ["Au", "4e", 0, 0, 0.2468], ["Bi", "2b", 0, 0, 0.5]]}}, "notes_on_the_results": {"notes": ["The relaxed crystal is itself among the listed phases, one from Alexandria.", "No lower state came from starting with parallel spins."]}, "run_times": {"relaxation_and_ground_state": ["The learned potential PET-MAD, first guess at the structure, which DFT may not use (8 atoms): 11 s on 4 vCPUs (AMD EPYC).", "r²SCAN single point, 5 runs (8 atoms): from 6 s (147 k-points, light settings) to 16 s (512 k-points) on 4 vCPUs (AMD EPYC), summing to 54 s.", "r²SCAN relaxation (8 atoms, 200 k-points, 5 steps): 18 s on 4 vCPUs (AMD EPYC).", "r²SCAN single point with band energies (8 atoms, 243 k-points, bands at 111 k-points): 18 s on 4 vCPUs (AMD EPYC).", "r²SCAN single point with density of states (8 atoms, 147 k-points, 1,176-point k-mesh for the density of states): 20 s on 4 vCPUs (AMD EPYC).", "r²SCAN+SOC single point with density of states (8 atoms, 147 k-points, 1,176-point k-mesh for the density of states): 24 s on 16 vCPUs (AMD EPYC).", "Together these used 14 vCPU-minutes."]}}